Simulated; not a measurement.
{"formula": "Sr2MnGe2OS6", "space_group": "P-42_1m", "property": "magnetic ground state among collinear orders", "method": {"name": "r²SCAN", "program": "dft", "known_error": "On insulators without a U in our tests, it told rightly whether a magnet has a net moment or is an antiferromagnet in 124 of 135, missed measured ordered moments by 0.4 μB on average, and gave an order to 9 of 22 that really have none. Its competing phases and elements may have used one too. Put on one zero, their energies agreed within 0.13 meV per atom in nine of ten, but about one magnetic run in fifty ended in another state."}, "notes": ["The moments are spins alone, and a site's is that within a sphere whose radius is about 0.4 of its atom's shortest bond."], "caution": "Some of these results are doubtful; see the notes after them.", "structure": {"cell": {"a": 9.543, "c": 6.215}, "sites": [["Sr", "4e", 0.1577, 0.6577, 0.4956], ["Mn", "2a", 0, 0, 0], ["Ge", "4e", 0.3748, 0.8748, 0.0851], ["O", "2c", 0, 0.5, 0.7969], ["S", "4e", 0.3662, 0.8662, 0.7391], ["S", "8f", 0.062, 0.1795, 0.7483]], "relaxed_in": "r²SCAN", "starting_structure": "a measured one from the Crystallography Open Database"}, "values": {"magnetic_order": "antiferromagnetic", "kind_of_order_is_decided_in_this_method": true, "net_moment_μB_per_formula_unit": 0.0, "site_moments_μB": {"Mn": [4.18, -4.18]}, "list_of_orders": [{"order": "the ground state's order (spins opposed in none of the Mn–Mn pairs at 6.21 Å and all at 6.75 Å)", "energy_meV_per_magnetic_atom": -12.6}, {"order": "spins opposed in all of the Mn–Mn pairs at 6.21 Å and all at 6.75 Å", "energy_meV_per_magnetic_atom": -11.8}, {"order": "spins opposed in none of the Mn–Mn pairs at 6.21 Å and half at 6.75 Å", "energy_meV_per_magnetic_atom": -7.0}, {"order": "spins opposed in all of the Mn–Mn pairs at 6.21 Å and half at 6.75 Å", "energy_meV_per_magnetic_atom": -6.8}, {"order": "parallel spins", "energy_meV_per_magnetic_atom": 0}]}, "ground_state": {"method": "r²SCAN", "program": "dft", "energy_above_hull_meV_per_atom": 0}, "notes_on_the_results": {"notes": ["By their coarse meshes of k-points, the list's energies can be several meV off.", "Spins are parallel out to 6.21 Å, and opposed in all of the Mn–Mn pairs at 6.75 Å and in all at 9.17 Å. The spins form alternating (100) layers, 4.8 Å apart.", "This is the lowest state found from six collinear starts. The list's distances and energies, per Mn, are from rougher runs with fewer k-points, on the structure relaxed from parallel spins. With the full k-points, and relaxed only where that promised a gain, this state lies 12.4 meV per Mn below parallel spins. Relaxing this order promised next to no gain, so its structure is the one to which the parallel start relaxed. The list leaves out further states, from −0.9 up.", "Without a U, the gap in r²SCAN of a compound with moments on an open d shell can be several times too narrow."]}}